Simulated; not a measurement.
{"subject": "Segregation of O as an interstitial to the coincidence interface of Si-terminated NiSi2(111) with N-terminated TiN(111)", "series": ["Guests as interstitials at the coincidence interface of Si-terminated NiSi2(111) with N-terminated TiN(111), in which the guest changes", "O as an interstitial at the interfaces of NiSi2 (fluorite), in which the other material or the faces that meet changes"], "method": "Plane-wave PAW r²SCAN, at a cutoff of 540 eV, with no spin–orbit coupling, zero-point energy or entropy. The periodic cell has 192 sites and one guest for every 0.88 nm² of the interface, 10.1 Å from its images. Its size is fixed, and its second interface, whose atoms are held, is 16.2 Å away across the NiSi2. The learned potential PET-MAD proposed forms at the interface from 66 starts, and from more in a second search. r²SCAN relaxed 8 of those forms, mostly the likeliest to be lowest. The perfect crystal, in a cell of 96 sites, was searched likewise. The potential also started the guest on the host's sites, with that atom pushed into a hole or onto the face, and in further holes. Forms that DFT found lower from those are included. Throughout, the perfect crystal included, the guest is an added atom. It may prefer another sort of site, which isn't compared here. A guest beside a vacancy wasn't tried, and a large one may lie lower there. Nor was it tried on the sites of the TiN or inside that, where it may lie lower. Relaxations ran to 0.015 eV/Å, looser than the program's default, on 4 k-points with a Gaussian smearing of 0.25 eV. Each energy is a single point on 27 k-points, at a smearing of 0.15 eV, with a search for lower electronic states, extrapolated to no smearing. In those the program solves a few k-points and interpolates to the rest, which isn't its default, and the search's trials take a coarser mesh. The other cells' meshes are about as dense. The other methods are such single points on r²SCAN's lowest structures, scaled to their own volume of NiSi2: PBEsol (510 eV, lengths × 1.0007) and RPBE (510 eV, lengths × 1.0174). Neighbours are an element's atoms up to 1.25 times as far as its nearest. A Bader charge is left out where the program warned that the basins are ill-defined. A segregation energy is a form's energy less that of the guest's lowest form in the perfect crystal, so a negative one means that the interface binds it. Whether the guest would dissolve or precipitate isn't tested.", "known_errors": "In our tests on 6 cases at interfaces, twice the area moved the lowest segregation energy by 0.04 eV on average (8% of the mean size, and at most 0.11 eV), and the change in the work of separation by 0.07 eV on average (8% of the mean size, and at most 0.18 eV). Harder searches on other potentials found a form over 0.05 eV lower, in the bulk or at the interface, in none of 20 random cases, and on the faces in 4 of 20. None of those tests had a compound wire or SiO2. An added guest in a conducting compound has many forms. ", "lab_check": "Too few measurements could be compared to pass or fail our segregation energies at interfaces. Against the only one, a loosely measured enthalpy at Al's interface with Al₂O₃, r²SCAN bound the guest too weakly, by 57% of the measured size.", "clean_interface": {"method": "r²SCAN", "surface_cells_of_wire_and_partner": [7, 12], "angle_between_their_shortest_lattice_vectors_deg": 10.9, "wire_strain_percent": 0, "partner_principal_strains_percent": [-2.8, -2.8], "wire_thickness_A": 16.2, "partner_thickness_A": 8.8, "wire_atoms_in_a_full_layer": 21, "wire_atoms_added_at_the_interface": 3, "wires_outer_layers": [{"atoms": 24, "spacing_from_the_partners_first_layer_A": 2.59}], "pairs_across_the_interface": {"Ni-N": {"shortest_A": 3.07}, "Ni-Ti": {"shortest_A": 3.98}, "Si-N": {"shortest_A": 1.75, "within_2.18_A": {"pairs_per_nm2": 18.2, "mean_A": 1.8}}, "Si-Ti": {"shortest_A": 2.71, "within_3.25_A": {"pairs_per_nm2": 17.1, "mean_A": 2.85}}}, "a_layer_of_the_wire": "It has 3 planes, over which its values are means. The outermost plane is 1.34 Å from the partner's first layer.", "work_of_separation_J_m2": 2.69, "parted_face": "The faces keep the interface's own arrangement or number of atoms, so they aren't both perfect.", "work_of_adhesion_against_a_perfect_face_J_m2": 2.26, "work_of_parting_one_layer_within_the_wire_J_m2": 2.46, "doubts": ["Some of these results are doubtful; see the notes after them."], "found_by": "learned potentials' searches over translations and the number of the wire's formula units, with the lowest forms relaxed in r²SCAN. The orientation and termination were chosen, and the interface was kept sharp.", "antisites": "The clean interface already has Si on a site of the crystal's Ni (1.7 Å from the plane) and Ni on a site of the crystal's Si (4.1 Å from the plane). Sites here are named by their atoms in the clean cell. So a guest or vacancy in such an atom's place is really on the other sublattice, and its binding includes that antisite's removal, while the other element in its place restores the crystal's order.", "notes_on_the_results": {"doubts": ["At this strain the bare N-terminated face is metastable. "]}}, "in_the_perfect_crystal": [{"form": "interstitial", "r²SCAN": {"nearest_site_of_the_clean_cell_A": 1.39, "guest_to_neighbours_A": {"Si": [1.67, 1.67], "Ni": [1.9]}, "guest_Voronoi_volume_A3": 11.4, "largest_move_of_the_host_A": 0.43, "guest_Bader_charge_e": -1.66}}], "at_the_interface": [{"form": "interstitial, 1.6 Å from the plane", "such_places_per_nm2": 1.14, "r²SCAN": {"nearest_site_of_the_clean_cell_A": 1.33, "guest_to_neighbours_A": {"Si": [1.68, 1.73, 1.85]}, "guest_Voronoi_volume_A3": 11.3, "largest_move_of_the_host_A": 0.7, "segregation_energy_eV": -1.76}}, {"form": "interstitial, 1.1 Å from the plane", "such_places_per_nm2": 1.14, "r²SCAN": {"nearest_site_of_the_clean_cell_A": 1.25, "guest_to_neighbours_A": {"Si": [1.59, 1.65]}, "guest_Voronoi_volume_A3": 11.9, "largest_move_of_the_host_A": 0.47, "guest_Bader_charge_e": -1.7, "segregation_energy_eV": -1.67}}, {"form": "interstitial, 1.8 Å from the plane", "such_places_per_nm2": 1.14, "r²SCAN": {"nearest_site_of_the_clean_cell_A": 1.43, "guest_to_neighbours_A": {"Si": [1.69, 1.7], "Ni": [1.96]}, "guest_Voronoi_volume_A3": 12.1, "largest_move_of_the_host_A": 0.42, "guest_Bader_charge_e": -1.64, "segregation_energy_eV": -1.64}}, {"form": "interstitial, 1.1 Å from the plane", "such_places_per_nm2": 1.14, "r²SCAN": {"nearest_site_of_the_clean_cell_A": 1.25, "guest_to_neighbours_A": {"Si": [1.62, 1.62]}, "guest_Voronoi_volume_A3": 12.0, "largest_move_of_the_host_A": 0.42, "guest_Bader_charge_e": -1.69, "segregation_energy_eV": -1.58}}, {"form": "interstitial, 1.1 Å from the plane", "such_places_per_nm2": 1.14, "r²SCAN": {"nearest_site_of_the_clean_cell_A": 1.4, "guest_to_neighbours_A": {"Si": [1.65, 1.73], "Ni": [1.91]}, "guest_Voronoi_volume_A3": 10.8, "largest_move_of_the_host_A": 0.42, "guest_Bader_charge_e": -1.61, "segregation_energy_eV": -1.45}}, {"form": "interstitial, 1.7 Å from the plane", "such_places_per_nm2": 1.14, "r²SCAN": {"nearest_site_of_the_clean_cell_A": 1.51, "guest_to_neighbours_A": {"Si": [1.62, 1.92], "Ni": [2.05, 2.14]}, "guest_Voronoi_volume_A3": 11.9, "largest_move_of_the_host_A": 0.38, "guest_Bader_charge_e": -1.6, "segregation_energy_eV": -1.42}}], "lowest_form": {"segregation_energy_eV": {"r²SCAN": -1.76, "PBEsol": -1.84, "RPBE": -1.65}, "agreement": "The methods agree on the sign. In r²SCAN, PBEsol and RPBE the interface binds the guest. They span 0.19 eV, or 10% of the largest."}, "cohesion": {"method": "The cell is parted between its two materials by 13 Å of vacuum, with a dipole correction, and relaxed. The change in the work of separation is the guest's energy on the faces less that in its lowest form at the interface (Rice and Wang's measure), so a positive one strengthens it and a negative one embrittles it. This is ideal brittle parting, with no plasticity, and it matters only as far as the guest gathers there. r²SCAN relaxed 8 forms on the faces, all but one from the potential. The two materials stay joined at the cell's second interface.", "lab_check": "This sort missed its lab check, of the sign of a guest's effect on adhesion. With the guest in the lowest form that counted on either face, r²SCAN (in some cases r²SCAN+rVV10) had the right sign in 12 of 13 cases where it lowers a measured adhesion, and in 6 of 11 where it raises one (3 of 11 before we found values on oxides' faces unsound, and stopped counting them). With the guest kept on the wire's face those were 9 of 13 and 9 of 11. Most of the measurements are loose, and a bare face can be far more reactive than a real one.", "doubts": ["Some of these results are doubtful; see the notes after them."], "with_the_guest_on_the_face_of_the_wire": {"form": "added, 0.9 Å beneath the outermost plane of the face of NiSi2, though open to the vacuum", "r²SCAN": {"guest_to_neighbours_A": {"Si": [1.67, 1.67]}, "largest_move_of_the_host_A": 0.29, "guest_Bader_charge_e": -1.66, "change_in_work_function_eV": 0.11, "segregation_energy_eV": -2.95}, "change_in_work_of_separation_eV_per_guest": {"r²SCAN": -1.19, "PBEsol": -0.98, "RPBE": -1.13}, "at_this_coverage": {"r²SCAN": {"J_m2": -0.22, "percent_of_the_clean_work": -8.1}}, "agreement": "The methods agree on the sign. In r²SCAN, PBEsol and RPBE it lowers the work of separation of the interface. They span 0.21 eV, or 18% of the largest."}, "with_the_guest_on_the_face_of_the_other_material": {"form": "added, on an atom of Ti that has come out through the N layer of the face of TiN", "r²SCAN": {"guest_to_neighbours_A": {"Ti": [1.62]}, "largest_move_of_the_host_A": 0.29, "guest_Bader_charge_e": -0.86, "change_in_work_function_eV": 2.8, "segregation_energy_eV": 0.57}, "change_in_work_of_separation_eV_per_guest": {"r²SCAN": 2.33, "PBEsol": 2.68, "RPBE": 1.65}, "at_this_coverage": {"r²SCAN": {"J_m2": 0.42, "percent_of_the_clean_work": 15.8}}, "agreement": "The methods agree on the sign. In r²SCAN, PBEsol and RPBE it raises the work of this parting, which isn't the easiest. They span 1.03 eV, or 38% of the largest."}, "notes_on_the_results": {"doubts": ["Relaxed again without the guest, the host of the form on the NiSi2 ends in another form, 0.21 eV below the clean parted cell in r²SCAN. The guest's energies there count from that host. If it takes that form only once the guest has gone, they're too high by as much.", "Relaxed again without the guest, the host of the form on the TiN ends in another form, 0.19 eV below the clean parted cell in r²SCAN. The guest's energies there count from that host. If it takes that form only once the guest has gone, they're too high by as much.", "The clean NiSi2 parts more easily within itself, so this isn't where the joint would break, and its own atoms may also gain by staying on the other face.", "So its faces are metastable, and the value of a guest that disturbs them is unsure by up to about 1.0 eV."]}}, "structure": {"about": "The lowest form at the interface, relaxed in r²SCAN, in Å, from the guest outwards. The interface is normal to z.", "cell": [[9.52, 3.298, 0.0], [-7.616, 6.596, 0.0], [-0.016, -0.353, 24.929]], "atoms": "O 0.00 0.00 0.00; Si 0.63 -1.48 0.46; Si 0.46 1.60 0.47; Si -0.94 -0.24 -1.58; N 0.23 1.57 2.18; N 1.22 -1.29 2.14; Ni -1.24 2.42 -0.84; N -1.83 -0.65 2.37; Si 2.61 -0.20 -1.59; Si -2.88 0.96 -0.47; Ni 0.85 -1.39 -2.71; Si -1.14 -2.93 0.55; Ni -2.86 -1.27 -0.78; Ni 2.51 1.93 -0.69; Ni 2.37 -2.23 -0.69; Ti -0.18 -0.06 3.36; Si 0.80 3.13 -1.53; Si -3.20 -1.10 1.37; Si 2.61 -2.33 1.41; Si -1.09 2.02 -3.04; Si 0.77 -3.52 -1.58; N 3.17 0.96 2.25; Ni -1.10 -0.16 -3.86; N -0.85 -3.31 2.27; N -2.78 2.14 2.37; Ti 1.84 2.16 3.27; Ti -1.09 2.70 3.27; Ti 2.68 -0.54 3.52; Si -2.97 -1.34 -3.05; Si 2.73 1.96 -2.97; Si 4.33 -0.03 1.31; Ti 0.74 -2.85 3.46; Ti -2.04 -2.30 3.52; Ti -2.93 0.52 3.61; Si -4.17 1.60 1.43; Si 0.86 0.79 -4.54; Ni 2.82 -0.16 -3.90; Ni 4.66 -1.06 -0.68; N 3.95 -1.60 2.27; Ni -1.07 -4.66 -0.79; N 1.44 0.53 4.62; Si -3.28 3.33 -1.42; N -4.42 0.00 2.20; Ni 0.84 3.02 -3.87; N -1.35 1.06 4.68; N -0.46 -1.71 4.68; Si -0.95 -2.37 -4.48; Si -4.98 -0.37 -1.38; Ni -5.02 1.82 -0.72; Ni 0.84 -3.66 -3.90; Si -3.00 0.91 -4.49; N 0.52 3.24 4.58; Si -1.07 -4.66 -3.06; Si 4.68 -1.22 -2.98; Si 2.63 -2.36 -4.48; N 2.37 -2.24 4.70; Ni -3.03 3.15 -3.78; N -3.32 -1.15 4.76; Ti 0.83 4.86 3.30; Ti 4.60 1.65 3.55; Si -4.90 1.91 -3.01; Ti 0.20 1.60 5.85; Ti 1.13 -1.16 5.90; Ti 3.74 -3.32 3.66; Si -1.03 -0.23 -6.12; Ni -4.89 -0.28 -3.82; N 5.79 0.63 2.17; Ti -1.73 -0.62 5.95; Si -1.07 4.18 -4.55; N 3.34 2.74 4.68; N 4.32 -0.05 4.69; N -5.33 2.74 2.25; N 0.48 -4.45 4.67; N -4.27 1.62 4.76; Si 4.70 0.86 -4.61; Ti 3.03 1.09 5.89; Ti 5.64 -1.18 3.47; Si 6.58 -0.17 -1.44; Si 2.77 -0.23 -6.15; Ti -2.62 2.14 5.95; Ti -0.80 -3.36 5.95; Si 0.87 3.03 -6.14; Ti -5.88 1.05 3.48; Si 6.56 -2.20 0.36; Ni 0.87 0.86 -6.94; Si -7.01 0.71 0.35; N -0.13 -0.01 7.13; Si 0.86 -3.54 -6.15; Ti 4.01 -1.69 5.93; Ti 2.12 3.82 5.92; Ni -1.04 -2.43 -6.89; Ti 2.08 -3.89 5.96; Si -2.99 3.10 -6.07; N 6.78 -2.23 2.13; Ni -2.96 0.88 -6.81; Ti -4.57 -0.01 5.98; N 2.71 -0.58 7.08; N -7.32 0.56 2.12; N 5.34 -2.80 4.70; Ni 6.62 -0.22 -3.86; N 1.80 2.20 7.15; N 0.76 -2.78 7.17; N -1.04 2.70 7.19; N -2.98 0.51 7.21; Si -4.87 -0.26 -6.12; Ni 2.75 -2.42 -6.92; N -2.05 -2.27 7.21; Si 0.85 -1.33 -7.68; Si -1.07 1.95 -7.63; Ni -1.04 4.15 -6.89; Si -6.78 0.80 -4.61; Si -2.94 -1.30 -7.64; Ti 5.90 0.51 5.96; Si 2.78 1.95 -7.69; Ni 4.69 0.85 -6.95; Ti 1.55 0.56 8.30; N 7.17 -0.64 4.69; Ti -1.34 1.09 8.43; Ti -0.50 -1.60 8.45; N 4.64 1.61 7.16; N 3.67 -3.35 7.16; Ti 2.31 -2.16 8.33; Si 6.60 -0.23 -6.13; Si -1.05 -4.63 -7.66; Si 4.68 -1.35 -7.67; Ti 0.56 3.22 8.49; Ti -3.30 -1.20 8.45; N 5.61 -1.20 7.18; Si -4.84 1.97 -7.65; Si 0.87 0.86 -9.25; Ti 6.85 -2.26 5.94; N -5.86 1.08 7.21; Ti 4.29 -0.16 8.31; Ti 0.52 -4.36 8.52; Si -1.06 -2.43 -9.23; N 1.12 -1.01 9.49; Ti -4.31 1.64 8.45; Si -2.95 0.87 -9.15; Ni -6.75 0.85 -6.95; N 0.32 1.52 9.62; N -1.78 -0.50 9.71; Si 2.75 -2.43 -9.24; N 3.16 1.01 9.49; Ni 0.82 -1.33 -10.01; N -0.82 -3.26 9.56; Si -1.05 4.13 -9.22; Ni -1.07 1.92 -9.94; N -2.70 2.05 9.71; Ti 5.22 -2.88 8.46; Si 4.67 0.84 -9.26; N 3.90 -1.78 9.50; Ti -6.07 -0.59 8.46; Ni -2.97 -1.29 -9.94; N 2.10 -3.73 9.66; Ni 2.79 1.98 -10.01; N -4.46 -0.02 9.72; Si 0.82 0.22 10.79; Si -1.08 -0.25 -10.85; Si -2.98 0.51 10.59; Ni -1.05 -4.63 -10.00; Si 2.77 -0.25 -10.73; Ti 7.10 -0.62 8.52; Ni 4.68 -1.39 -10.00; Si 0.83 3.01 -10.69; Ni -4.81 1.96 -9.95; N 8.44 -1.70 7.24; N 5.76 0.44 9.65; Si 0.91 -3.54 -10.71; Si -6.74 0.87 -9.25; Si 3.01 -2.66 10.80; Si -2.92 3.03 -10.85; Si -0.98 -2.91 11.24; Si 4.37 0.67 10.79; Ni -1.13 -0.64 11.77; Si -4.85 -0.20 -10.85; Si -1.01 3.93 11.23; N 6.82 -2.33 9.55; N -7.34 0.51 9.55; Ni 2.74 -0.60 11.99; Ni 0.75 2.67 12.04; Ni -2.90 2.67 11.78; Si -1.06 1.87 -12.31; Si 0.88 -1.38 -12.40; Si 6.54 -0.19 -10.71; Ni 0.91 -3.96 12.01; Si -3.02 -1.29 -12.31; Ni -4.89 -0.52 11.78; Si 2.72 1.95 -12.39; Si -6.94 0.48 11.23; Si -1.05 -4.64 -12.34; Si 4.68 -1.31 -12.39; Si -4.78 1.98 -12.31; Ni 6.57 -0.51 12.01"}, "run_times": ["relaxations with the learned potential PET-MAD, which propose the guest's sites, 4 runs (96 to 192 atoms): 267 to 689 s each on 16 vCPUs (AMD EPYC, Intel Xeon).", "r²SCAN relaxation, 15 runs (96 to 193 atoms): 122 to 1,334 s each on 8 vCPUs (AMD EPYC, AMD EPYC 9755, Intel Xeon).", "r²SCAN single point, with a search for lower electronic states, in the DFT code, 2 runs (96 to 97 atoms): 524 to 556 s each on 8 vCPUs (AMD EPYC, Intel Xeon).", "PBEsol stresses of the perfect crystal, for its lattice, in the DFT code (3 atoms): 6 s on 16 vCPUs (AMD EPYC).", "PBEsol single point, with a search for lower electronic states, in the DFT code, 2 runs (96 to 97 atoms): 257 to 288 s each on 8 vCPUs (AMD EPYC, Intel Xeon).", "RPBE stresses of the perfect crystal, for its lattice, in the DFT code (3 atoms): 6 s on 16 vCPUs (AMD EPYC).", "RPBE single point, with a search for lower electronic states, in the DFT code, 2 runs (96 to 97 atoms): 280 to 368 s each on 8 vCPUs (AMD EPYC, Intel Xeon).", "r²SCAN single point, with a search for lower electronic states, in the DFT code, 9 runs (192 to 193 atoms): 708 to 1,561 s each on 16 vCPUs (AMD EPYC, AMD EPYC 9755, Intel Xeon).", "r²SCAN single point, with a search for lower electronic states, in the DFT code, 4 runs (193 atoms): 57 to 104 s each on one H100.", "PBEsol single point, with a search for lower electronic states, in the DFT code, 7 runs (192 to 193 atoms): 31 to 50 s each on one H100.", "PBEsol single point, with a search for lower electronic states, in the DFT code (192 atoms): 696 s on 16 vCPUs (AMD EPYC).", "RPBE single point, with a search for lower electronic states, in the DFT code, 7 runs (192 to 193 atoms): 32 to 66 s each on one H100.", "RPBE single point, with a search for lower electronic states, in the DFT code (192 atoms): 825 s on 16 vCPUs (Intel Xeon).", "r²SCAN relaxation, 10 runs (192 to 193 atoms): 334 to 1,440 s each on 16 vCPUs (AMD EPYC, Intel Xeon, Intel Xeon 6975P-C).", "r²SCAN relaxation, 7 runs (192 to 193 atoms): 21 to 44 s each on one H100."]}